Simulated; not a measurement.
{"formula": "CrFe2Ir3", "space_group": "Cmmm", "property": "relaxed structure and formation energy", "method": {"name": "r²SCAN", "program": "dft", "known_error": "On magnetic metals in our tests, it missed measured formation enthalpies by 0.08 eV per atom and volumes by 2% on average. Its competing phases and elements may have used any of our builds. Put on one zero, their energies agreed within 0.13 meV per atom in nine of ten, but about one magnetic run in fifty ended in another state."}, "notes": ["A learned potential took the relaxation's first steps, and DFT finished it. No distortion of lower symmetry was looked for, except any that an order of spins or orbitals brings, so the crystal may be unstable against one.", "The values with spin–orbit coupling rest on a further run, with no atom moved and the spins started along c. All the others leave it out.", "The hull is built from a list of measured and predicted phases of these elements, in the same method. Most of those were relaxed by a learned potential and then loosely by DFT, which in a few left the potential's cell as it was.", "In our tests the cohesive energies of 22 transition metals missed by 0.4 eV per atom on average, and a compound carries its elements' errors in proportion.", "The states at the Fermi level are averaged over about 0.1 eV.", "A label such as Fe1 counts that element's sites, in the structure's order.", "The formation energy is relative to antiferromagnetic bcc Cr, ferromagnetic bcc Fe and fcc Ir.", "Our list of phases has no other structure of this formula, so none was compared.", "r²SCAN puts the magnetic metals Cr, Fe and Co too low in energy beside many of their compounds, so one that has been made can seem unstable, most of all where that element is among its competing phases. In our tests, the formation energies of CoSb, Co₂P, Zr₂Co, HfCo₂, FeGe, FeSi and Cr₃Si lay about 0.1 to 0.2 eV per atom above measured ones, but those of Pt's alloys with Cr or Fe (CrPt₃, FePt, FePt₃ and Fe₃Pt) lay about as far below.", "r²SCAN can give a metal moments that are too large, or that the real one lacks, and can choose the wrong order."], "values": {"formation_energy_eV_per_atom": -0.193, "energy_above_hull_meV_per_atom": 23, "cohesive_energy_eV_per_atom": 5.89, "band_gap_eV": 0.0, "states_at_fermi_level_per_eV_per_atom": 0.56, "unenhanced_sommerfeld_coefficient_mJ_per_K2_per_mol_of_atoms": 1.32, "density_g_per_cm3": 15.33, "volume_Å3_per_atom": 13.37, "magnetic_order": "antiferromagnetic", "kind_of_order_is_decided_in_this_method": true, "net_moment_μB_per_formula_unit": 0.0, "formation_energy_with_spin_orbit_eV_per_atom": -0.195, "band_gap_with_spin_orbit_eV": 0.0, "states_at_fermi_level_with_spin_orbit_per_eV_per_atom": 0.57, "dimensions_of_bonding": 3, "is_polar": false, "nearest_neighbours_Å": {"Fe–Ir": 2.6, "Cr–Ir": 2.63}, "neighbours": {"Cr": "8 Ir (2 at 2.63, 4 at 2.66 and 2 at 2.67 Å), 2 Fe at 2.73 Å and 2 Cr at 2.76 Å [cuboctahedron]", "Fe1": "8 Ir (4 at 2.64 and 4 at 2.66 Å) and 4 Cr at 2.73 Å [cuboctahedron]", "Fe2": "8 Ir (4 at 2.60 and 4 at 2.62 Å) and 4 Fe at 2.74 Å [cuboctahedron]", "Fe3": "8 Ir (4 at 2.60, 2 at 2.61 and 2 at 2.62 Å) and 4 Fe at 2.74 Å [cuboctahedron]", "Ir1": "6 Fe (4 at 2.62 and 2 at 2.64 Å), 2 Cr at 2.63 Å and 4 Ir at 2.74 Å [cuboctahedron]", "Ir2": "5 Fe (3 at 2.60, 1 at 2.61 and 1 at 2.66 Å), 3 Cr (2 at 2.66 and 1 at 2.67 Å) and 4 Ir at 2.74 Å [cuboctahedron]"}, "lowest_mixture_of_other_formulas": [{"formula": "FeIr", "space_group": "Pm-3m", "share_of_atoms": 0.667, "formation_energy_eV_per_atom": -0.2, "structure_is_by_analogy": true}, {"formula": "CrIr", "space_group": "Pmma", "share_of_atoms": 0.333, "formation_energy_eV_per_atom": -0.249, "structure_is_by_analogy": true}], "energy_above_that_mixture_meV_per_atom": 23}, "structure": {"cell": {"a": 3.873, "b": 11.639, "c": 7.116}, "sites": [["Cr", "4i", 0, 0.3344, 0], ["Fe", "2a", 0, 0, 0], ["Fe", "2d", 0, 0, 0.5], ["Fe", "4j", 0, 0.3334, 0.5], ["Ir", "4l", 0, 0.5, 0.2524], ["Ir", "8n", 0, 0.1665, 0.2557]], "relaxed_in": "r²SCAN", "before_relaxation": {"source": "a calculated one from the Alexandria database", "space_group": "Cmmm", "cell": {"a": 3.839, "b": 11.502, "c": 7.222}, "sites": [["Cr", "4i", 0, 0.3399, 0], ["Fe", "2a", 0, 0, 0], ["Fe", "2d", 0, 0, 0.5], ["Fe", "4j", 0, 0.3287, 0.5], ["Ir", "4l", 0, 0.5, 0.2483], ["Ir", "8n", 0, 0.1663, 0.2423]]}}, "run_times": {"relaxation_and_ground_state": ["The learned potential PET-OMat, first guess at the structure, which DFT may not use (12 atoms): 11 s on 4 vCPUs (Intel Xeon).", "r²SCAN single point, 2 runs (12 atoms): 27 s (300 k-points, light settings) and 34 s (72 k-points, spin-polarised) on 4 vCPUs (Intel Xeon).", "r²SCAN single point, 62 runs (spin-polarised): from 5 s (12 atoms, 300 k-points, light settings) to 87 s (24 atoms, 150 k-points, light settings) on 16 vCPUs, summing to 25 min.", "r²SCAN relaxation, 11 runs: from 9 s (12 atoms, 240 k-points, spin-polarised, 2 steps) to 87 s (24 atoms, 112 k-points, spin-polarised, 6 steps) on 16 vCPUs, summing to 8.6 min.", "r²SCAN single point with band energies (24 atoms, 270 k-points, bands at 150 k-points, spin-polarised): 2.0 min on 16 vCPUs (Intel Xeon).", "r²SCAN single point with density of states (24 atoms, 72 k-points, 576-point k-mesh for the density of states, spin-polarised): 73 s on 16 vCPUs (Intel Xeon).", "r²SCAN+SOC single point with density of states (24 atoms, 72 k-points, 576-point k-mesh for the density of states): 5.2 min on 16 vCPUs (Intel Xeon).", "Together these used 11 vCPU-hours."]}}